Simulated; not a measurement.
{"formula": "MgAuZn4", "space_group": "Cmcm", "property": "orbital make-up of the electronic states", "method": {"name": "r²SCAN, with Löwdin's projections of the states", "program": "our DFT code", "known_error": "In our tests on 61 crystals, our DFT code and VASP agreed within 0.05 eV on a centre and 1 point on a share nine times in ten, but another choice of orbitals often changes a share by 10 to 60% of itself, and typically moves a centre by 0.1 eV, or by 0.3 for an early metal's d and 0.7 for a metal's p."}, "notes": ["Our DFT code projects the states on free atoms' orbitals, made orthogonal by Löwdin's method, and our own script averages over energy, so counts and shares are approximate.", "A shell's centre is the mean energy of the middle 80% of its filled states, over all its element's atoms, and its marks are the means around their 10% and 90% points. Its count includes its share of the bonds, so a formally empty shell has one too.", "In our tests against measurement (in arXiv:1505.05245 and arXiv:2007.11150), r²SCAN put the d states of Zn and Cd 1.6 to 3.2 eV too high.", "Energies are from the Fermi level, and states are counted down to −12 eV, or −17 for Zn 3d. A shell may have gaps between its marks, so its centre is a mean and needn't be a level. Weight in a distant band can pull a mark far out, and the centre too.", "Densities of states are of both spins, and are converged to about 5%, except beside narrow peaks and in dips. Those at the Fermi level are averaged over about 0.1 eV, so beside a steep edge they take in its tail.", "These states are calculated without spin–orbit coupling, which would split Au 5d."], "caution": "Some of these results are doubtful; see the notes after them.", "values": {"filled_shells": {"Au 5d": {"electrons_per_atom": 9.8, "centre_eV": -5.39, "lower_mark_eV": -7.3, "upper_mark_eV": -4.1}, "Zn 3d": {"electrons_per_atom": 10.0, "centre_eV": -7.66, "lower_mark_eV": -8.2, "upper_mark_eV": -7.1}}, "states_at_the_fermi_level_per_eV_per_atom": 0.3, "mean_states_per_eV_per_atom_in_ranges_from_the_fermi_level": {"−1.5 to 0 eV": 0.29, "−0.3 to 0 eV": 0.31, "0 to 0.3 eV": 0.27, "0 to 1.5 eV": 0.25}, "shares_at_the_fermi_level_percent": {"Au 5d": 3, "Zn 3d": 1, "the rest": 96}, "states_at_the_fermi_level_per_eV_per_atom_of_its_element": {"Au 5d": 0.047, "Zn 3d": 0.006}}, "structure": {"cell": {"a": 3.097, "b": 15.333, "c": 8.173}, "sites": [["Mg", "4c", 0, 0.3975, 0.25], ["Au", "4c", 0, 0.7489, 0.25], ["Zn", "4a", 0, 0, 0], ["Zn", "4c", 0, 0.574, 0.25], ["Zn", "8f", 0, 0.1682, 0.0307]], "relaxed_in": "r²SCAN", "starting_structure": "a calculated one from the Alexandria database"}, "ground_state": {"method": "r²SCAN", "program": "our DFT code", "energy_above_hull_meV_per_atom": 68, "magnetic_order": "none"}, "notes_on_the_results": {"notes": ["Within 1.5 eV of the Fermi level the density of states, per eV and atom and averaged over about 0.1 eV, is highest (0.32) at −0.15 eV. Within 1.5 eV of the Fermi level it is lowest (0.22) at +0.80 eV.", "The rest of the states lies in shells that aren't named, such as most elements' outer s, or in no orbital, as between the atoms. At the Fermi level it is so large that the named shells are a poor description. Most metals' empty p shells aren't projected on, so their neighbours' counts and shares take in part of that weight."]}, "run_times": {"this_property": ["Our DFT code, r²SCAN single point with density of states (12 atoms, 720 k-points, 3,872-point k-mesh for the density of states): 1.9 min on 16 vCPUs (Intel Xeon)."]}}